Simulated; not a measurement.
{"formula": "MgAg2In", "space_group": "Fm-3m", "property": "dilute substitutional solute", "of": {"solute": "Mn"}, "method": {"name": "r²SCAN supercell, relaxed in a fixed cell and corrected for its strain", "program": "dft", "known_error": "In pure non-magnetic metals, plain r²SCAN missed 22 measured heats of solution by 0.13 eV on average and up to 0.5, 32 changes of volume by 0.6 Å³ and up to 3.8, with transition metals' the worst, and 18 bindings with a vacancy by 0.07 eV and up to 0.2, and all three heats at saturation were 0.3 to 0.7 eV too high; no compound was checked."}, "notes": ["One atom of Mn took the place of one of Mg or In or Ag in a supercell of 48 atoms that repeats every 9.5 Å, and the atoms were relaxed in the fixed cell. Each of three unlike sites was calculated."], "structure": {"cell": {"a": 6.69}, "sites": [["Mg", "4a", 0, 0, 0], ["Ag", "8c", 0.25, 0.25, 0.25], ["In", "4b", 0.5, 0.5, 0.5]], "relaxed_in": "r²SCAN", "starting_structure": "a calculated one from the Materials Project"}, "values": {"replaces": "Mg", "heat_of_solution_from_its_element_eV": 0.16, "chemical_potential_of_the_replaced_atom_for_that_heat_from_its_element_eV": -0.46, "heat_of_solution_at_saturation_eV": 0.19, "change_of_volume_Å3_per_solute_atom": -2.8, "solute_moment_μB": 4.3}, "ground_state": {"method": "r²SCAN", "program": "dft", "energy_above_hull_meV_per_atom": 0, "magnetic_order": "none"}, "notes_on_the_results": {"notes": ["Its heat of solution on Mg is 0.16 eV, counted from antiferromagnetic δ-Mn (space group Im-3m, lower in r²SCAN than its usual form). That is for the growth of the host that favours the solute most, with a chemical potential, counted from the element at 0 K, of −0.46 eV for Mg, in equilibrium with solid AgIn₂ (structure by analogy) and solid Ag₃In (structure by analogy). The heat would be 0.21 eV on In and 0.32 eV on Ag, in the growth that favours each. So those differences needn't be site preferences. The Mn prefers the site of Mg to that of In by 0.12 eV where the host is grown poorest in Mg, the site of In to that of Mg by 0.03 eV where it is poorest in In, and the site of Ag to that of Mg by 0.01 eV where it is poorest in Ag. At saturation the heat on Mg is 0.19 eV, with chemical potentials, counted from the elements at 0 K, of −0.02 eV for Mn and −0.46 eV for Mg, in equilibrium with solid AgIn₂ (structure by analogy), solid Ag₃In (structure by analogy) and solid Mn₂Ag from our own calculations. That heat depends on how stable solid AgIn₂, solid Ag₃In and solid Mn₂Ag really are, for which only a predicted structure was used. The higher the heat at saturation, the less dissolves.", "With the Mn on Mg, relaxing moves the nearest atoms: 8 Ag by 0.03 Å inwards; 6 In by 0.01 Å inwards. The Mn stays on the site, and as nearest neighbours has 8 Ag at 2.86 Å and 6 In at 3.34 Å. By the cell's stress and the host's bulk modulus, each atom of Mn would shrink the crystal by 2.8 Å³, or 15% of a mean atom's volume. The Mn has a moment of 4.29 μB. A real solute's may fluctuate or be screened, which this calculation can't show, and its size and heat depend on it. The cell has a net moment of 4.25 μB, along the solute's.", "On In the Mn would change the volume by −4.9 Å³, has a moment of 4.28 μB, and has 8 Ag at 2.80 Å and 6 Mg at 3.33 Å. On Ag it would change the volume by −0.7 Å³, has a moment of 4.00 μB, and has 4 In at 2.85 Å, 4 Mg at 2.95 Å and 6 Ag at 3.31 Å.", "No site between the atoms was calculated. Each cell was relaxed again after the Mn had been pushed 0.3 Å off its place, so that no symmetry could hold it. That gained no more than 0.02 eV. A lower form may still have been missed. Zero-point motion and the entropy of vibrations are left out."]}, "run_times": {"this_property": ["Choice of a supercell: 2 s on 16 vCPUs (AMD EPYC).", "r²SCAN single point, 3 runs (4 atoms, 12×12×12 k-mesh): 7 s each on 4 vCPUs (AMD EPYC), summing to 21 s.", "r²SCAN single point, 6 runs (48 atoms, spin-polarised): from 25 s (18 k-points) to 4.0 min (144 k-points) on 16 vCPUs (AMD EPYC), summing to 12 min.", "r²SCAN relaxation in a fixed cell, 12 runs (48 atoms, 18 k-points): from 22 s (3 steps) to 2.1 min (spin-polarised, 5 steps) on 16 vCPUs (AMD EPYC), summing to 12 min.", "Together these used 6.2 vCPU-hours.", "Its runs, timed or not, include those on the perfect crystal, but not any shared ones behind its elements' energies and its competing phases."]}}